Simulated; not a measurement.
{"formula": "Ag3RhF6", "space_group": "Fmmm", "property": "Bader charges", "method": {"name": "r²SCAN, with Bader's analysis of the density", "program": "our DFT code", "known_error": "In our tests on over 100 crystals, our DFT code's and VASP's mean charges of an element differed by 0.01 e in the median, and by about 0.3 e at most, in perchlorates, where our DFT code's match a calculation with all the electrons."}, "notes": ["A Bader charge is not an oxidation state: in a salt it's usually smaller, and in an alloy it also counts how the atoms share the space.", "Our own script averages the atoms' charges, and gives any maximum of the density on a bond between two like atoms of a non-metal or metalloid to those atoms.", "The remaining notes are on the crystal's structure and ground state.", "r²SCAN puts Cu's and Ag's filled d levels too high, so such a compound's gap is typically 1 to 2 eV too narrow, and can close."], "structure": {"cell": {"a": 7.036, "b": 8.325, "c": 10.3}, "sites": [["Ag", "4a", 0, 0, 0], ["Ag", "8f", 0.25, 0.25, 0.25], ["Rh", "4b", 0, 0, 0.5], ["F", "8h", 0, 0.2638, 0], ["F", "16n", 0.2004, 0, 0.3657]], "relaxed_in": "r²SCAN", "starting_structure": "a calculated one from the Alexandria database"}, "values": {"mean_charges_e": {"Ag": 0.8, "Rh": 1.65, "F": -0.67}, "mean_basin_volumes_Å3": {"Ag": 21.0, "Rh": 11.7, "F": 12.7}}, "ground_state": {"method": "r²SCAN", "program": "our DFT code", "energy_above_hull_meV_per_atom": 60, "magnetic_order": "none"}, "notes_on_the_results": {"notes": ["The remaining notes are on the crystal's structure and ground state.", "The crystal lies 60 meV per atom above another structure of this formula, one built by analogy with a form of Rb₃RhF₆, in space group P2_1/c."]}, "run_times": {"this_property": ["Our DFT code, r²SCAN single point with Bader charges (10 atoms, 288 k-points): 14 s on 4 vCPUs (AMD EPYC)."]}}